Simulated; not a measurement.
{"formula": "NiRuZnGa", "space_group": "Pmmm", "property": "plasma frequency and Fermi velocity", "method": {"name": "r²SCAN", "program": "The DFT code and BoltzTraP2 26.3.1", "known_error": "In our tests on 28 metals, its plasma frequencies missed the measured ones by 13% in the median and were mostly too high, most of all in the magnets Fe and FeSn, at 1.7 and 2.6 times the measured."}, "notes": ["BoltzTraP2 interpolated the bands from 624 irreducible k-points. The sums over the Fermi surface are at 300 K, without spin–orbit coupling. The plasma frequency is Drude's, unscreened. All electrons are taken to have one mean free path λ, which isn't calculated. Correlations that make electrons heavier are left out."], "structure": {"cell": {"a": 3.098, "b": 4.01, "c": 4.073}, "sites": [["Ni", "1a", 0, 0, 0], ["Ru", "1g", 0, 0.5, 0.5], ["Zn", "1f", 0.5, 0.5, 0], ["Ga", "1d", 0.5, 0, 0.5]], "relaxed_in": "r²SCAN", "starting_structure": "a calculated one from the Alexandria database"}, "values": {"plasma_frequency_eV": 4.97, "rms_fermi_velocity_1e5_m_per_s": 5.68, "resistivity_times_mean_free_path_1e-16_ohm_m2": 12.0, "lowest_plasma_frequency_eV": 4.0, "highest_plasma_frequency_eV": 5.65, "resistivity_times_mean_free_path_along_best_axis_1e-16_ohm_m2": 9.95, "resistivity_times_mean_free_path_along_worst_axis_1e-16_ohm_m2": 17.6}, "ground_state": {"method": "r²SCAN", "program": "dft", "energy_above_hull_meV_per_atom": 8, "magnetic_order": "none"}, "notes_on_the_results": {"notes": ["The plasma frequency is 5.65 eV along b, 5.10 along c and 4.00 along a, with a root mean square of 4.97. On their own k-mesh, these sums have 0.37 states per eV and atom at the Fermi level.", "The resistivity times λ is 9.95 × 10⁻¹⁶ Ω m² along b, 10.9 along c and 17.6 along a, with a harmonic mean of 12.0."]}, "run_times": {"this_property": ["r²SCAN single point with band energies, 3 runs (4 atoms, 882 k-points): from 13 s (bands at 246 k-points) to 14 s (bands at 320 k-points) on 4 vCPUs (AMD EPYC), summing to 41 s.", "BoltzTraP2, band interpolation and Boltzmann transport, 2 runs (4 atoms, 5 bands): 10 s (246 irreducible k-points) and 13 s (624 irreducible k-points) on 4 vCPUs (AMD EPYC).", "Together these used 4.3 vCPU-minutes."]}}